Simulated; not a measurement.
{"title": "On HfF₄(100), one Hf atom takes 3 CH₃ in exchange for the surface's halide", "sort": "ligand exchange", "process": "A model of a step in thermal atomic layer etching. Materials and reagents are varied systematically, so this pair needn't be a known or workable etch.", "surface": "HfF₄(100). The reacting atom is one of the top Hf atoms, chosen for its low coordination. It starts with 6 F as neighbours, of which 1 F is terminal.", "notation": "Each energy is that of its equation's right side less the left, so it's negative where energy is released. What isn't in square brackets is a gas.", "series": [{"series": "On fluorides and fluorinated surfaces, a metal atom takes 3 CH₃ in exchange for the surface's halide", "what_changes": "the surface", "here": "HfF₄(100)"}, {"series": "On surfaces of HfF₄, a metal atom takes 3 CH₃ in exchange for the surface's halide", "what_changes": "the face or the site", "here": "HfF₄(100)"}, {"series": "On HfF₄(100), one Hf atom takes 3 of an anionic ligand in exchange for the surface's halide", "what_changes": "the ligand", "here": "CH₃"}, {"series": "On HfF₄(100), one Hf atom takes one CH₃ after another", "what_changes": "their number", "here": 3}], "method": {"slab": "The slab was cut from the crystal, at r²SCAN+rVV10's lattice, as a stoichiometric and nonpolar one whose ending the learned potential PET-MAD chose. Both its sides were relaxed in r²SCAN+rVV10 before its lowest atoms were held. For this record DFT relaxed all but the 54 held atoms of the slab's 160 (Hf₃₂F₁₂₈), in a periodic cell of 12.51 by 12.51 Å at 104° (1.52 nm²) that is 32.5 Å high.", "dft": "Plane-wave PAW DFT in our DFT code, with a cutoff of 570 eV (around which the plane waves fade out), the Γ point alone, Gaussian smearing of 0.02 eV and a dipole correction. Each gas is one molecule in a box, at the same cutoff. Structures were converged on r²SCAN+rVV10's own forces, to 0.03 eV/Å unless a doubt says otherwise, by our optimiser, in which a learned potential only chooses the next point. Each energy is then a single point with a search for lower electronic states, magnetic ones included. The values in HSE06-D3(BJ), rev-vdW-DF2, RPBE and ωB97M-V are such single points on r²SCAN+rVV10's structures, and not those methods' own minima or saddles. RPBE has no dispersion term, so can put a state that dispersion binds, as it does a large adsorbed molecule, far too high.", "search": "Each changed surface was searched with the potential PET-MAD-S 1.6, learned from r²SCAN without spin, with D3(BJ) added, in 480 to 624 relaxations from random starts, short hot dynamics, ligands placed anew and hops of anions. Only forms in which every ligand is whole and bonded to the reacting atom, and no other metal atom has moved by over 1.6 Å, were counted. Those counts include a deeper search, from new starts and with more moves of anions, for the surface with 2 CH₃ on its Hf atom and 2 F fewer, the surface with 3 CH₃ on its Hf atom and 3 F fewer and the surface without its Hf atom and 4 F. The vacancy was also searched without the limit on moves, which gained 0.1 eV at most. Molecules' shapes and spins were searched with the learned potential OrbMol-v2. DFT relaxed the lowest one or few of each, and its own lowest is given. A lower form may exist.", "crystal": "The bulk crystal is HfF₄ in the space group C2/c, relaxed in r²SCAN+rVV10, with a 3×3×4 mesh of k-points."}, "known_errors": ["This sort missed our check against the temperatures at which chlorosilanes and TiCl₄ begin to etch fluoride powders, which tests only an order. Over 17 cases, the energy of an atom's whole removal from one flat face in r²SCAN+rVV10 put 28 of 38 like pairs (74%) in the measured order, where the mark was 75% and chance gives 50%. Those cases rest on seven slabs, and no other ligand or sort of surface was tested.", "A search with twice the effort and another seed led DFT to a form of one of the changed surfaces over 0.1 eV lower in 11 of 46 repeated cases (by up to 1.33 eV). Those repeats were made without any deeper search. On halides, slabs with 1.5 to 2.1 times the atoms changed 12 cases' energies by 0.076 eV on average (2.1% of their mean size), and by at most 0.22. VASP, on the same structures and where it found the same total moments, changed 26 cases' energies by 0.035 eV on average (1.3% of their mean size), and by at most 0.18. A finer k-mesh changed 24 cases' energies by 0.007 eV on average (0.2% of their mean size), and by at most 0.08.", "With two or more ligands on the atom, one search alone can miss a far lower form. ", "Molecules and crystals passed our check of the changes between like cases, against measured or tabulated enthalpies, which include the vibrations that these energies lack. r²SCAN+rVV10's mean errors, with their shares of the enthalpies' mean size, were 0.17 eV (5%) for 19 sublimations of halides, 0.10 eV (9%) for 13 gaseous dimers and adducts, 0.31 eV (33%) for 9 gas reactions that each exchange two to four F for Cl (half of it from InF₃ alone) and 0.33 eV (35%) for 4 reactions that form gaseous acetylacetonates. In the first two groups its values mostly lie above the enthalpies. On r²SCAN+rVV10's structures the four shares were 4, 8, 50 and 52% in HSE06-D3(BJ); 11, 10, 39 and 46% in rev-vdW-DF2; 43, 42, 41 and 53% in RPBE; 4, 5, 35 and 24% in ωB97M-V.", "Energies are electronic ones, extrapolated to no smearing, with no zero-point, thermal or entropy terms and no spin–orbit coupling. They hold for this slab and coverage, and the slab's size wasn't varied for this case.", "These are differences between minima. No barrier was calculated, nor any decomposition of the ligands, and each gas is the one written molecule, though some would condense or form larger ones."], "values": [{"quantity": "energy to take up the last ligand from its acid", "definition": "[the surface with 2 CH₃ on its Hf atom and 2 F fewer] + CH₄ → [the surface with 3 CH₃ on its Hf atom and 3 F fewer] + HF", "eV": {"r²SCAN+rVV10": 3.13, "HSE06-D3(BJ)": 2.98, "rev-vdW-DF2": 3.07, "RPBE": 3.35, "ωB97M-V": 3.09}, "agreement": "The 4 methods with dispersion agree on the sign, and span 0.15 eV, or 5% of r²SCAN+rVV10's value. RPBE, without dispersion, has the same sign as r²SCAN+rVV10."}, {"quantity": "energy for the atom to leave with its ligands", "definition": "[the surface with 3 CH₃ on its Hf atom and 3 F fewer] → [the surface without its Hf atom and 4 F] + HfF(CH₃)₃", "eV": {"r²SCAN+rVV10": 2.77, "HSE06-D3(BJ)": 2.43, "rev-vdW-DF2": 1.82, "RPBE": -0.62, "ωB97M-V": 2.85}, "agreement": "The 4 methods with dispersion agree on the sign, and span 1.03 eV, or 37% of r²SCAN+rVV10's value. RPBE, without dispersion, has the opposite sign to r²SCAN+rVV10."}, {"quantity": "energy for the atom to leave as its plain halide", "definition": "[the starting surface] → [the surface without its Hf atom and 4 F] + HfF₄", "eV": {"r²SCAN+rVV10": 3.65, "HSE06-D3(BJ)": 3.23, "rev-vdW-DF2": 2.69, "RPBE": 0.81, "ωB97M-V": 3.69}, "agreement": "The 4 methods with dispersion agree on the sign, and span 1.00 eV, or 27% of r²SCAN+rVV10's value. RPBE, without dispersion, has the same sign as r²SCAN+rVV10."}, {"quantity": "energy of the whole removal from this site", "definition": "[the starting surface] + 3 CH₄ → [the surface without its Hf atom and 4 F] + HfF(CH₃)₃ + 3 HF", "eV": {"r²SCAN+rVV10": 10.88, "HSE06-D3(BJ)": 10.08, "rev-vdW-DF2": 9.74, "RPBE": 7.82, "ωB97M-V": 10.71}, "agreement": "The 4 methods with dispersion agree on the sign, and span 1.14 eV, or 10% of r²SCAN+rVV10's value. RPBE, without dispersion, has the same sign as r²SCAN+rVV10."}, {"quantity": "energy of the whole removal from the bulk crystal", "definition": "[one Hf atom's share of the bulk crystal] + 3 CH₄ → HfF(CH₃)₃ + 3 HF", "eV": {"r²SCAN+rVV10": 9.96, "HSE06-D3(BJ)": 9.24, "rev-vdW-DF2": 9.03, "RPBE": 7.5, "ωB97M-V": 9.8}, "agreement": "The 4 methods with dispersion agree on the sign, and span 0.93 eV, or 9% of r²SCAN+rVV10's value. RPBE, without dispersion, has the same sign as r²SCAN+rVV10."}, {"quantity": "energy to take up the last ligand from another reagent", "definition": "[the surface with 2 CH₃ on its Hf atom and 2 F fewer] + Al(CH₃)₃ → [the surface with 3 CH₃ on its Hf atom and 3 F fewer] + AlF(CH₃)₂", "eV": {"r²SCAN+rVV10": 0.96, "HSE06-D3(BJ)": 0.94, "rev-vdW-DF2": 0.96, "RPBE": 1.29, "ωB97M-V": 0.97}, "agreement": "The 4 methods with dispersion agree on the sign, and span 0.03 eV, or 3% of r²SCAN+rVV10's value. RPBE, without dispersion, has the same sign as r²SCAN+rVV10."}, {"quantity": "energy of the whole removal from this site by that reagent", "definition": "[the starting surface] + 3 Al(CH₃)₃ → [the surface without its Hf atom and 4 F] + HfF(CH₃)₃ + 3 AlF(CH₃)₂", "eV": {"r²SCAN+rVV10": 4.37, "HSE06-D3(BJ)": 3.96, "rev-vdW-DF2": 3.44, "RPBE": 1.64, "ωB97M-V": 4.36}, "agreement": "The 4 methods with dispersion agree on the sign, and span 0.93 eV, or 21% of r²SCAN+rVV10's value. RPBE, without dispersion, has the same sign as r²SCAN+rVV10."}], "notes": ["In the search for the surface with 2 CH₃ on its Hf atom and 2 F fewer, the learned potential met a form 2.18 eV below its own lowest, in which a ligand broke up or bonded to another atom than a metal's, and which DFT didn't calculate. That potential is unreliable where electrons pass to such a metal: it put a hydride on ZrF₄ 2.2 eV lower with its H moved to an F, which in r²SCAN+rVV10 is 2.7 eV higher.", "With 2 CH₃, a form with a ligand on a neighbouring atom may lie lower.", "In the search for the surface with 3 CH₃ on its Hf atom and 3 F fewer, the learned potential met a form 2.99 eV below its own lowest, in which a ligand broke up or bonded to another atom than a metal's, and which DFT didn't calculate. That potential is unreliable where electrons pass to such a metal: it put a hydride on ZrF₄ 2.2 eV lower with its H moved to an F, which in r²SCAN+rVV10 is 2.7 eV higher.", "With 3 CH₃, a form with a ligand on a neighbouring atom may lie lower."], "states": {"about": "All of these are r²SCAN+rVV10's, unless a key names another method. An atom's number is its place in the cell, and a bonded neighbour is any atom within about 1.3 times the sum of the covalent radii. A slab's gap and edges are those of the whole thin slab at its k-points, surface states and underside included, so they aren't the material's own. Where a molecule has no bound empty level, its LUMO is a state of its box. The dipole is the whole cell's, and is positive where its positive end is on top. Numbers differ from state to state. Positions are those of the reacting atom, its ligands and their bonded neighbours, or of the atoms around a vacancy, with the vacuum along +z.", "each": [{"state": "the starting surface", "formula": "Hf₃₂F₁₂₈", "bonded_neighbours_Å": {"Hf30": "F148 1.87, F128 2.01, F134 2.02, F117 2.02, F139 2.04, F109 2.11"}, "bonds_that_tie_it_to_the_surface_Å": {"Hf30": [2.01, 2.02, 2.02, 2.04, 2.11]}, "bader_charges_e": {"Hf30": 2.91}, "gap_eV": {"r²SCAN+rVV10": 6.05, "HSE06-D3(BJ)": 7.61}, "band_edges_from_the_vacuum_eV": {"r²SCAN+rVV10": {"highest_filled": -10.83, "lowest_empty": -4.78}, "HSE06-D3(BJ)": {"highest_filled": -11.99, "lowest_empty": -4.38}}, "dipole_e_Å": 0.0, "positions_Å": "Hf30 4.20 6.51 17.83; F109 5.38 6.00 16.17; F117 4.10 4.52 18.15; F128 5.95 7.34 18.35; F134 3.69 8.34 17.14; F139 2.76 6.08 16.46; F148 3.32 6.80 19.46"}, {"state": "the surface with 2 CH₃ on its Hf atom and 2 F fewer", "formula": "Hf₃₂C₂H₆F₁₂₆", "other_starts_relaxed_by_dft_lie_higher_by_eV": [0.31, 0.31, 0.39], "bonded_neighbours_Å": {"Hf30": "F146 2.14, F133 2.15, F143 2.19, F127 2.23, F109 2.26, C163 2.17, C159 2.22"}, "bonds_that_tie_it_to_the_surface_Å": {"Hf30": [2.14, 2.15, 2.19, 2.23, 2.26]}, "ligands'_bonds_to_metal_atoms_Å": ["CH₃: C159–Hf30 2.22", "CH₃: C163–Hf30 2.17"], "rise_from_its_starting_place_Å": 0.15, "bader_charges_e": {"Hf30": 2.65, "C159": -0.5, "C163": -0.55, "sum over the ligands": -1.04}, "gap_eV": {"r²SCAN+rVV10": 2.95, "HSE06-D3(BJ)": 4.01}, "dipole_e_Å": 0.23}, {"state": "the surface with 3 CH₃ on its Hf atom and 3 F fewer", "formula": "Hf₃₂C₃H₉F₁₂₅", "other_starts_relaxed_by_dft_lie_higher_by_eV": [0.65, 0.65, 0.71], "bonded_neighbours_Å": {"Hf30": "F145 2.09, F132 2.15, F142 2.17, F109 2.38, C162 2.17, C158 2.23, C166 2.61, H169 2.22"}, "bonds_that_tie_it_to_the_surface_Å": {"Hf30": [2.09, 2.15, 2.17, 2.38]}, "ligands'_bonds_to_metal_atoms_Å": ["CH₃: C158–Hf30 2.23", "CH₃: C162–Hf30 2.17", "CH₃: C166–Hf21 2.24, C166–Hf30 2.61"], "rise_from_its_starting_place_Å": 0.23, "bader_charges_e": {"Hf30": 2.58, "C158": -0.49, "C162": -0.55, "C166": -0.61, "sum over the ligands": -1.56}, "gap_eV": {"r²SCAN+rVV10": 3.15, "HSE06-D3(BJ)": 4.22}, "band_edges_from_the_vacuum_eV": {"r²SCAN+rVV10": {"highest_filled": -7.47, "lowest_empty": -4.33}, "HSE06-D3(BJ)": {"highest_filled": -8.13, "lowest_empty": -3.91}}, "dipole_e_Å": 0.38, "positions_Å": "Hf21 7.80 8.75 17.87; Hf30 3.99 6.42 18.06; F109 5.45 6.09 16.21; F132 3.44 8.24 17.06; F142 3.09 4.48 18.43; F145 2.85 5.91 16.39; C158 5.68 5.33 19.01; H159 5.61 4.24 18.88; H160 6.70 5.62 18.71; H161 5.63 5.48 20.09; C162 2.72 7.00 19.72; H163 2.89 6.35 20.59; H164 2.83 8.03 20.05; H165 1.66 6.87 19.45; C166 5.71 8.32 18.56; H167 5.01 9.13 18.78; H168 5.84 7.61 19.36; H169 5.55 7.91 17.55"}, {"state": "CH₄", "formula": "CH₄", "bonded_neighbours_Å": {"H1": "C2 1.09"}, "bader_charges_e": {"H1": -0.01, "C2": 0.02}}, {"state": "HF", "formula": "HF", "bonded_neighbours_Å": {"H1": "F2 0.92"}, "bader_charges_e": {"H1": 0.72, "F2": -0.72}}, {"state": "the surface without its Hf atom and 4 F", "formula": "Hf₃₁F₁₂₄", "other_starts_relaxed_by_dft_lie_higher_by_eV": [0.05, 0.13, 0.31], "bonded_neighbours_Å": {"F136": "Hf30 1.91", "F115": "Hf24 1.88", "Hf21": "F126 1.88, F138 1.89, F108 2.01, F109 2.11, F125 2.13, F112 2.14", "Hf24": "F115 1.88, F140 1.89, F141 2.03, F116 2.07, F121 2.11, F130 2.13", "Hf29": "F143 1.86, F129 2.03, F123 2.05, F128 2.06, F127 2.06, F137 2.08", "Hf22": "F52 2.02, F50 2.03, F112 2.04, F53 2.04, F45 2.08, F118 2.08, F111 2.09", "F126": "Hf21 1.88", "Hf25": "F139 1.88, F131 1.91, F122 2.13, F141 2.14, F117 2.15, F114 2.16, F108 2.20"}, "gap_eV": {"r²SCAN+rVV10": 5.8, "HSE06-D3(BJ)": 7.39}, "dipole_e_Å": -0.1, "positions_Å": "Hf21 -1.84 -3.47 17.81; Hf22 -2.16 -6.42 15.01; Hf24 2.93 2.53 17.92; Hf25 -0.41 0.39 17.89; Hf29 2.57 10.26 16.90; F115 2.97 4.06 19.01; F126 -1.27 -4.56 19.22; F136 2.88 6.15 16.21"}, {"state": "HfF(CH₃)₃", "formula": "HfC₃H₉F", "bonded_neighbours_Å": {"Hf1": "F2 1.89, C7 2.19, C3 2.19, C11 2.19"}, "bader_charges_e": {"Hf1": 2.38, "F2": -0.71, "C3": -0.55, "C7": -0.55, "C11": -0.55}, "homo_lumo_gap_eV": {"r²SCAN+rVV10": 5.31, "HSE06-D3(BJ)": 6.29}, "positions_Å": "Hf1 8.74 8.79 8.24; F2 8.76 8.20 6.45; C3 6.70 8.83 9.04; H4 6.03 9.46 8.46; H5 6.25 7.83 9.08; H6 6.71 9.22 10.07; C7 9.94 7.48 9.52; H8 9.94 7.86 10.55; H9 9.55 6.46 9.55; H10 10.98 7.41 9.20; C11 9.56 10.82 8.41; H12 10.61 10.87 8.11; H13 9.02 11.54 7.80; H14 9.50 11.16 9.45"}, {"state": "HfF₄", "formula": "HfF₄", "bonded_neighbours_Å": {"Hf1": "F5 1.89, F2 1.89, F4 1.89, F3 1.89"}, "bader_charges_e": {"Hf1": 2.78, "F5": -0.69}}, {"state": "Al(CH₃)₃", "formula": "AlC₃H₉", "bonded_neighbours_Å": {"Al1": "C2 1.95, C10 1.95, C6 1.95"}, "bader_charges_e": {"Al1": 2.35, "C10": -0.75}}, {"state": "AlF(CH₃)₂", "formula": "AlC₂H₆F", "bonded_neighbours_Å": {"Al1": "F2 1.66, C3 1.94, C7 1.94"}, "bader_charges_e": {"Al1": 2.41, "F2": -0.89, "C7": -0.77}}]}, "run_times": ["r²SCAN+rVV10 relaxation in our DFT code, with the learned potential PET-MAD choosing the steps, 17 runs (155 to 169 atoms): 59 to 320 s each on 16 vCPUs (AMD EPYC, Intel Xeon).", "r²SCAN+rVV10 single point in our DFT code, with a search for lower electronic states, 17 runs (155 to 169 atoms): 144 to 430 s each on 16 vCPUs (AMD EPYC, Intel Xeon).", "search for low forms with the learned potential PET-MAD and D3(BJ), 5 runs (155 to 169 atoms): 2,060 to 8,817 s each on 16 vCPUs (AMD EPYC, Intel Xeon).", "search for low forms with the learned potential PET-MAD and D3(BJ), 5 runs (155 to 169 atoms): 2,916 to 3,355 s each on 32 vCPUs (AMD EPYC).", "rev-vdW-DF2 single point in our DFT code, with a search for lower electronic states, 5 runs (155 to 169 atoms): 68 to 406 s each on 16 vCPUs (AMD EPYC, Intel Xeon).", "RPBE single point in our DFT code, with a search for lower electronic states, 5 runs (155 to 169 atoms): 55 to 110 s each on 16 vCPUs (AMD EPYC, Intel Xeon).", "HSE06-D3(BJ) single point in our DFT code, with a search for lower electronic states, 4 runs (155 to 169 atoms): 26 to 31 s each on one H200.", "ωB97M-V single point in our DFT code, with a search for lower electronic states, 4 runs (155 to 169 atoms): 72 to 82 s each on one H200.", "search for a molecule's low forms with the learned potential OrbMol-v2, 6 runs (2 to 14 atoms): 12 to 26 s each on 8 vCPUs (AMD EPYC, Intel Xeon).", "r²SCAN+rVV10 relaxation of a molecule in our DFT code, with the learned potential OrbMol-v2 choosing the steps, 6 runs (2 to 14 atoms): 12 to 47 s each on 16 vCPUs (AMD EPYC).", "r²SCAN+rVV10 single point of a molecule in our DFT code, with a search for lower electronic states, 6 runs (2 to 14 atoms): 32 to 80 s each on 8 vCPUs (AMD EPYC).", "rev-vdW-DF2 single point of a molecule in our DFT code, with a search for lower electronic states, 6 runs (2 to 14 atoms): 18 to 84 s each on 8 vCPUs (AMD EPYC).", "RPBE single point of a molecule in our DFT code, with a search for lower electronic states, 6 runs (2 to 14 atoms): 9 to 50 s each on 8 vCPUs (AMD EPYC).", "HSE06-D3(BJ) single point of a molecule in our DFT code, with a search for lower electronic states, 4 runs (2 to 13 atoms): 19 to 41 s each on 8 vCPUs (AMD EPYC).", "ωB97M-V single point of a molecule in our DFT code, with a search for lower electronic states, 2 runs (2 to 5 atoms): 66 to 72 s each on 8 vCPUs (AMD EPYC).", "HSE06-D3(BJ) single point in our DFT code, with a search for lower electronic states (155 atoms): 26 s on one H100.", "ωB97M-V single point in our DFT code, with a search for lower electronic states (155 atoms): 77 s on one H100.", "HSE06-D3(BJ) single point of a molecule in our DFT code, with a search for lower electronic states, 2 runs (5 to 14 atoms): 11 to 18 s each on one H200.", "ωB97M-V single point of a molecule in our DFT code, with a search for lower electronic states, 3 runs (10 to 14 atoms): 19 to 25 s each on one H200.", "ωB97M-V single point of a molecule in our DFT code, with a search for lower electronic states (5 atoms): 17 s on one H100.", "a run of our DFT code that needed more memory, 2 runs (10 to 13 atoms): 31 to 49 s each on 8 vCPUs (AMD EPYC).", "r²SCAN+rVV10 single point of the bulk crystal in our DFT code, with a search for lower electronic states (30 atoms): 32 s on 16 vCPUs (AMD EPYC).", "rev-vdW-DF2 single point of the bulk crystal in our DFT code, with a search for lower electronic states (30 atoms): 13 s on 16 vCPUs (AMD EPYC).", "RPBE single point of the bulk crystal in our DFT code, with a search for lower electronic states (30 atoms): 12 s on 16 vCPUs (AMD EPYC).", "HSE06-D3(BJ) single point of the bulk crystal in our DFT code, with a search for lower electronic states (30 atoms): 26 s on one H200.", "ωB97M-V single point of the bulk crystal in our DFT code, with a search for lower electronic states (30 atoms): 43 s on one H200."]}